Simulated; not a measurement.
{"formula": "LaAu2Ge2", "space_group": "I4/mmm", "property": "relaxed structure and ground state", "method": {"name": "r²SCAN0", "program": "dft", "in_general": "The crystal is relaxed with density functional theory in a plane-wave PAW code, using r²SCAN0, a hybrid of r²SCAN with a quarter of exact exchange, with spin. DFT starts from a learned potential's guess (PET-MAD or PET-OMat) where that lies near the starting structure, and from the starting structure too where the guess goes far. A few collinear magnetic orders are tried wherever a moment survives, and the relaxation keeps the starting symmetry unless such an order lowers it. All this is at 0 K, for perfectly ordered crystals, without zero-point energy, spin–orbit coupling, a Hubbard U or long-range dispersion forces. Here r²SCAN relaxes each crystal first and searches its magnetic orders. r²SCAN0 then relaxes it again on a coarser k-mesh, and its energy is corrected to the usual mesh by the change that r²SCAN shows between the two. In HSE06, where we tested it, that leaves an error of about 2 meV per atom in an insulator, and up to 20 in a metal. Where both functionals give a crystal no moments and a gap of over 0.15 eV, and r²SCAN shows that the coarser mesh displaces its structure, that is corrected in the same way."}, "notes": ["r²SCAN0 began from r²SCAN's result, and ran on a coarser k-mesh. Its energy is corrected to the usual mesh by the change that r²SCAN shows between the two, which in a metal leaves it uncertain by 5 to 20 meV per atom."], "values": {"volume_Å3_per_atom": 20.69, "density_g_per_cm3": 10.88, "formation_energy_eV_per_atom": -0.697, "band_gap_eV": 0.0, "magnetic_order": "none"}, "structure": {"cell": {"a": 4.462, "c": 10.395}, "sites": [["La", "2a", 0, 0, 0], ["Au", "4d", 0, 0.5, 0.25], ["Ge", "4e", 0, 0, 0.3816]], "relaxed_in": "r²SCAN0", "starting_structure": "a calculated one from the Alexandria database", "before_relaxation": {"space_group": "I4/mmm", "cell": {"a": 4.516, "c": 10.514}, "sites": [["La", "2a", 0, 0, 0], ["Au", "4d", 0, 0.5, 0.25], ["Ge", "4e", 0, 0, 0.3815]]}}, "notes_on_the_results": {"notes": ["Relaxed LaAu₂Ge₂: space group I4/mmm, 5 atoms in the primitive cell, 20.69 Å³ per atom, 10.88 g/cm³", "Neighbours: La has 8 Ge at 3.39 Å and 8 Au at 3.42 Å [2 more Ge at 3.97 Å]. Au has 4 Ge at 2.62 Å, 4 Au at 3.15 Å and 4 La at 3.42 Å. Ge has 1 Ge at 2.46 Å, 4 Au at 2.62 Å and 4 La at 3.39 Å [1 more La at 3.97 Å].", "Formation energy: −0.697 eV per atom, from double hcp La (space group P6_3/mmc), fcc Au (space group Fm-3m) and Ge (space group Fd-3m).", "Magnetism: no moments. No lower state with moments came from a search in r²SCAN.", "r²SCAN had relaxed the crystal to 20.96 Å³ per atom.", "Band gap (r²SCAN0): none, so it is a metal."]}, "run_times": {"this_calculation": ["The learned potential PET-MAD, first guess at the structure, which DFT may not use (5 atoms): 12 s on 4 vCPUs (Intel Xeon).", "r²SCAN single point, 7 runs (5 atoms): from 4 s (147 k-points) to 8 s (864 k-points) on 4 vCPUs (AMD EPYC), summing to 42 s.", "r²SCAN relaxation (5 atoms, 400 k-points, 5 steps): 10 s on 4 vCPUs (AMD EPYC).", "r²SCAN0 relaxation (5 atoms, 147 k-points, 4 steps): 54 min on 16 vCPUs (Intel Xeon).", "Together these used 15 vCPU-hours."]}}